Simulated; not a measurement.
{"fragment": "NH", "formula": "HN", "face": "Co(0001)", "about": "Part of a network of reactions for the thermal atomic layer deposition of Co on itself. The slab was cut from the crystal at rev-vdW-DF2's lattice (a = 2.478, c = 4.003 Å), and is 6.0 Å thick, with its lowest 50% of atoms held. It's a magnet in rev-vdW-DF2, with up to 1.7 μB on an atom, and the learned potentials that proposed its structures take no spin. In rev-vdW-DF2's tests of this slab with Cl, CO and an adatom, a finer k-mesh than the energies' moved an energy of adsorption by up to 0.02 eV (1.2%), a wider cell (where the site was the same) by 0.01 eV (0.7%), and more held layers by 0.02 eV (0.9%), where the percentages are of those energies' mean size. r²SCAN+rVV10 makes the clean slab a stronger magnet than rev-vdW-DF2 does (1.80 μB an atom against 1.67), and can stand apart on it: counted from CH₄ and H₂, it puts a C atom 0.67 eV higher, against at most 0.13 on the pure metals without spin.", "method": "Plane-wave PAW DFT. rev-vdW-DF2 made the structures and vibrations, from starts that learned potentials proposed, and r²SCAN+rVV10, optB88-vdW and RPBE are single points on those structures. optB88-vdW is close kin to rev-vdW-DF2, so their agreement shows little, and RPBE has no dispersion, so it binds large fragments too weakly. A star marks what is adsorbed. Each fragment is alone in its cell on a clean face, where a film that grows is crowded and rough. Energies are electronic, with no zero-point energy unless they say so. The slab is Co64, with its lowest 32 atoms held, in a cell of 0.85 nm² by 22.5 Å, with a dipole correction. Its k-mesh is 2×2 shifted for structures and 3×3 shifted for energies, which are extrapolated from a Gaussian smearing of 0.2 eV. Each energy had a search for lower electronic states. rev-vdW-DF2's also tested for a magnet, and the other methods have spin only where it found one. Free molecules and solids were relaxed in rev-vdW-DF2 too, in cells and meshes of their own, and each method has one cutoff for them and the slab. Atoms count as bonded within 1.22 times the sum of their covalent radii plus 0.1 Å, and hollows of different stacking aren't told apart. Wavenumbers are with the slab held still, so by the reduced mass the stretch of a bond to one of its atoms is too low, by up to about half where that atom is much the lighter.", "search": "The learned potential PET-MAD relaxed 32 starts, which were made by docking it at random sites. It then tried 16 changes to the lowest. Another learned potential relaxed 48 more starts. DFT relaxed 2 of the proposed structures.", "known_errors": ["Against 9 binding energies of H, O and small molecules on Ru, Rh and Ir, derived from measurements, the mean absolute error was 0.33 eV (29% of the mean size) in rev-vdW-DF2, 0.49 (43%) in r²SCAN+rVV10, 0.33 (29%) in optB88-vdW and 0.29 (25%) in RPBE. In rev-vdW-DF2, all of them were too strong. RPBE's error is mostly that of NH₃ and two alkanes, which it binds too weakly or not at all. In rev-vdW-DF2, 7 differences between them of over 0.2 eV (0.61 on average) were 25% off, and 100% had the right sign. So rev-vdW-DF2 missed our pass mark (0.2 eV and 25%, with differences under 50% off and 85% right in sign). Trends between faces are barely tested. No measured case had a halogen, a precursor or a large ligand, or was on Mo or a compound.", "A random 75 early fragments were searched again, about three times as hard and from another seed. In rev-vdW-DF2 that found a state over 0.1 eV lower (3% of a mean formation energy) in 6 of them, by at most 0.8 eV. The larger ones among them had had about 50 to 65 starts on PET-MAD, where later ones have 112."], "formation_energy_eV": {"reaction": "NH3(g) → NH* + H2(g)", "rev-vdW-DF2": -0.36, "r²SCAN+rVV10": -0.19, "optB88-vdW": -0.36, "RPBE": 0.23, "range": "0.59 eV, 207% of their mean size (0.17 eV without RPBE)", "signs": "differ, but only by RPBE's"}, "in_rev-vdW-DF2": {"bonded": "N to 3 Co", "bonds_to_the_slab_Å": {"N1–Co(s)": [1.85, 1.85, 1.86]}, "own_bonds_Å": {"N1–H2": 1.03}, "bader_charge_e": -0.68, "bader_charges_e": {"N1": -1.07, "H2": 0.39}, "work_function_eV": {"clean": 5.21, "with_it": 4.87}, "d_band_centre_of_the_bonded_atoms_when_clean_eV": -1.39, "moment_of_the_cell_μB": {"clean": 106.89, "with_it": 105.55}, "largest_move_of_a_slab_atom_Å": 0.1, "wavenumbers_cm-1": "393 402 531 674 677 3359", "poses_and_their_eV_above_it_on_the_structures_mesh": [["N to 3 Co", 0.0], ["N to 3 Co", 0.1]], "structure_Å": "N1 0.00 0.00 1.18; H2 -0.01 0.01 2.20; Co(s) -1.28 -0.74 0.07; Co(s) 0.00 1.48 0.07; Co(s) 1.29 -0.75 0.07"}, "run_times": ["a search for a fragment's poses with the learned potential PET-MAD (66 atoms): 91 s on 16 vCPUs (Intel Xeon).", "relaxations with a learned potential, and not DFT (66 atoms): 5 s on one shared H100.", "rev-vdW-DF2 relaxation of a slab, 3 runs (64 to 66 atoms): 82 to 107 s each on 16 vCPUs (AMD EPYC, Intel Xeon).", "rev-vdW-DF2 single point on a slab, with a search for lower electronic states, 3 runs (64 to 66 atoms): 130 to 294 s each on 16 vCPUs (Intel Xeon).", "r²SCAN+rVV10 single point on a slab, with a search for lower electronic states, 2 runs (64 to 66 atoms): 241 to 259 s each on 16 vCPUs (AMD EPYC).", "optB88-vdW single point on a slab, with a search for lower electronic states, 2 runs (64 to 66 atoms): 240 to 277 s each on 16 vCPUs (AMD EPYC, Intel Xeon).", "RPBE single point on a slab, with a search for lower electronic states, 2 runs (64 to 66 atoms): 124 to 168 s each on 16 vCPUs (AMD EPYC).", "rev-vdW-DF2 force constants of an adsorbate by finite differences in the DFT code (66 atoms): 212 s on 16 vCPUs (AMD EPYC)."]}